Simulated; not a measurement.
{"formula": "ZnO", "space_group": "P6_3mc", "property": "Seebeck coefficient against doping and temperature", "of": {"carriers": "electrons"}, "method": {"name": "Boltzmann equation at a constant relaxation time, on HSE06's bands with spin–orbit coupling, as our own script fitted them to its levels and r²SCAN's", "program": "The DFT code and BoltzTraP2 26.3.1", "known_error": "In our only tests with gaps over 1 eV in r²SCAN, on three oxides and TiCoSb, whose gaps reach 2.2 eV, it fell short of all 14 measured coefficients, typically by a third. Our checks add no k-points between the lines that a note describes, so a value can occasionally be off by several times what they show, above all where many bands cross near an edge, as in a supercell."}, "notes": ["Each mass is that of one parabolic band with as many electrons and the same conductivity or Seebeck coefficient.", "The values without an axis are for grains of all orientations side by side.", "While one sign of carrier conducts, the coefficient depends on how the relaxation time changes with energy, and not on its length. The second set of values has scattering in proportion to the density of states, which in doped crystals missed measurements by more, nearly always falling short, and sometimes had the wrong sign.", "The highest power factor is sought among the dopings of 10¹⁷ to 10²¹ per cm³ that give the coefficient the carriers' own sign, and leave the Fermi level within 0.5 eV of the gap.", "Doping only moves the Fermi level in the static crystal's bands, which is crude at 10²¹ per cm³. Phonon drag and polarons are left out, and whether the crystal can be so doped or so heated isn't calculated.", "The remaining notes are on the crystal's structure and ground state.", "A crystal with this formula and space group has been made, but this one began from another, predicted structure, and needn't have the same arrangement of atoms.", "The gap of an oxide of Zn, Cd, In or tetravalent Sn in r²SCAN is often half the real one."], "caution": "Some of these results are doubtful; see the notes after them.", "values": {"net_doping_per_cm3": [1e+18, 1e+19, 1e+20, 1e+21], "seebeck_coefficient_microvolt_per_K": {"300 K": [-314, -136, -36, null], "600 K": [-405, -214, -72, null], "900 K": [-459, -266, -103, null]}, "seebeck_coefficient_with_scattering_by_density_of_states_microvolt_per_K": {"300 K": [-268, -99, -19, null], "600 K": [-355, -168, -40, null], "900 K": [-406, -214, -62, null]}, "seebeck_coefficient_by_axis_microvolt_per_K": {"a": {"300 K": [-314, -136, -37, null], "600 K": [-405, -214, -72, null], "900 K": [-459, -265, -103, null]}, "c": {"300 K": [-314, -136, -36, null], "600 K": [-405, -215, -72, null], "900 K": [-460, -266, -104, null]}}, "conductivity_over_relaxation_time_1e18_per_ohm_m_s": {"300 K": [0.11, 1.1, 9.5, null], "600 K": [0.11, 1.0, 9.4, null], "900 K": [0.1, 1.0, 9.2, null]}, "conductivity_over_relaxation_time_by_axis_1e18_per_ohm_m_s": {"a": {"300 K": [0.11, 1.1, 9.5, null], "600 K": [0.11, 1.0, 9.3, null], "900 K": [0.1, 1.0, 9.2, null]}, "c": {"300 K": [0.11, 1.1, 9.7, null], "600 K": [0.11, 1.1, 9.5, null], "900 K": [0.1, 1.0, 9.3, null]}}, "fermi_level_above_the_conduction_band_bottom_eV": {"300 K": [-0.03, 0.06, 0.29, null], "600 K": [-0.11, 0.02, 0.28, null], "900 K": [-0.22, -0.03, 0.27, null]}, "conductivity_mass_in_electron_masses": {"300 K": [0.25, 0.26, 0.3, null], "600 K": [0.27, 0.27, 0.3, null], "900 K": [0.28, 0.28, 0.31, null]}, "seebeck_mass_in_electron_masses": {"300 K": [0.25, 0.25, 0.26, null], "600 K": [0.25, 0.25, 0.27, null], "900 K": [0.26, 0.26, 0.27, null]}, "highest_power_factor_over_relaxation_time_1e10_W_per_m_K2_s": {"300 K": 2.0, "600 K": 5.6, "900 K": 10}, "doping_at_that_power_factor_per_cm3": {"300 K": 1e+19, "600 K": 3e+19, "900 K": 6e+19}, "seebeck_coefficient_at_that_power_factor_microvolt_per_K": {"300 K": -131, "600 K": -132, "900 K": -135}, "gap_of_these_bands_eV": 2.45}, "structure": {"cell": {"a": 3.226, "c": 10.473}, "sites": [["Zn", "2a", 0, 0, 0], ["Zn", "2b", "1/3", "2/3", 0.2502], ["O", "2a", 0, 0, 0.1887], ["O", "2b", "1/3", "2/3", 0.4385]], "relaxed_in": "r²SCAN", "starting_structure": "a calculated one from the Open Quantum Materials Database"}, "ground_state": {"method": "r²SCAN", "program": "dft", "energy_above_hull_meV_per_atom": 0, "magnetic_order": "none"}, "notes_on_the_results": {"notes": ["The bands are r²SCAN's, corrected by a fit to HSE06's own levels at 48 k-points. Near the edges the fit misses a point that is left out of it by about 5 meV, on average.", "The bands have a gap of 2.45 eV, against a gap of 1.16 eV in r²SCAN with spin–orbit coupling.", "Within 0.3 eV of their bottom, the conduction bands have minima at Γ (one valley).", "The sums count the calculated bands' states within 1.2 eV of the band edges, with BoltzTraP2's limit on the Fermi function's argument (fd._FD_XMAX) set to 60. For the second set, our script finds the mean squared velocity at each energy in bins of 0.005 meV, on up to eight randomly shifted k-meshes.", "BoltzTraP2 interpolated the bands from 183 k-points that symmetry leaves distinct, and misses further points near the edges by about 3 meV. The crystal's lattice planes lie up to 10.5 Å apart, so each k-point near a band edge was put on a line of 16 across the zone, at right angles to those planes. As a check, the sums were repeated with lines of half as many, and with a Fourier series that is smoother from one line to the next, each time with other random shifts. That changes the given tables of Seebeck coefficients and conductivities by 3% or less, with a coefficient's size taken as at least 86 μV/K and at most 500.", "A null Seebeck coefficient at one doping is where the Fermi level would lie over 0.5 eV beyond the gap, which wasn't calculated."]}, "run_times": {"this_property": ["r²SCAN+SOC single point with band energies, 2 runs (8 atoms, 147 k-points): 11 s (bands at 57 k-points) and 14 s (bands at 98 k-points) on 16 vCPUs.", "r²SCAN+SOC single point with band energies, 4 runs (8 atoms, 147 k-points): from 9 s (bands at 7 k-points) to 14 s (bands at 13 k-points) on 4 vCPUs (AMD EPYC), summing to 48 s.", "Gaussian-process model of a hybrid's correction to the bands, 3 runs: 1 s each on 4 vCPUs (AMD EPYC), summing to 3 s.", "HSE06+SOC single point with band energies, 2 runs (8 atoms, 72 k-points, light settings): 82 s (bands at 15 k-points) and 93 s (bands at 19 k-points) on 16 vCPUs (AMD EPYC).", "BoltzTraP2, band interpolation and Boltzmann transport, 3 runs (8 atoms, 24 bands): from 59 s (183 irreducible k-points) to 60 s (139 irreducible k-points) on 4 vCPUs (AMD EPYC), summing to 3.0 min.", "BoltzTraP2, band interpolation and search for valleys (8 atoms, 24 bands, 91 irreducible k-points): 9 s on 4 vCPUs (AMD EPYC).", "Together these used 69 vCPU-minutes."]}}